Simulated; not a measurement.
{"formula": "Sr2Ca3Sb4", "space_group": "P2_1/c", "property": "band gap under pressure", "method": {"name": "r²SCAN+rVV10, from cells of slightly less and more volume with the shape and atoms relaxed, at 0 K", "program": "dft", "known_error": "In our tests of r²SCAN on nine mostly stiff crystals without moments, the gap's dE/d ln V was on average 1.0 eV from the measured one and its dE/dP 7 meV per GPa, though a soft crystal's error per GPa can be many times that."}, "notes": ["The slopes leave out spin–orbit coupling, which can change them."], "caution": "The crystal's structure or ground state is in some doubt; see the notes after the results.", "values": {"gap_slope_with_pressure_meV_per_GPa": -43.2, "gap_slope_with_log_volume_eV": 1.73, "least_direct_gap_slope_with_log_volume_eV": 1.72, "hydrostatic_bulk_modulus_GPa": 39.9}, "structure": {"cell": {"a": 8.905, "b": 8.387, "c": 8.32, "beta": 112.99}, "sites": [["Sr", "4e", 0.3175, 0.186, 0.4519], ["Ca", "2a", 0, 0, 0], ["Ca", "4e", 0.277, 0.6522, 0.2826], ["Sb", "4e", 0.0053, 0.1234, 0.623], ["Sb", "4e", 0.4012, 0.5405, 0.6766]], "relaxed_in": "r²SCAN+rVV10", "starting_structure": "a guess, made by putting other elements into another crystal's structure, and relaxing or resizing it with learned potentials"}, "ground_state": {"method": "r²SCAN+rVV10", "program": "dft", "energy_above_hull_meV_per_atom": 0, "band_gap_eV": 0.29, "band_gap_with_spin_orbit_eV": 0.28, "magnetic_order": "none"}, "notes_on_the_results": {"notes": ["With 1% less and more volume (steps of 0.01 in ln V), and the shape and atoms relaxed, the pressure changes by +0.41 and −0.39 GPa, which is a bulk modulus of 39.9 GPa. Each 1% of volume changes a by 0.42%, b by 0.31% and c by 0.30%, and the angles too.", "The r²SCAN+rVV10 gap changes by −18 meV when squeezed and by +17 meV when stretched, so dE/d ln V is 1.73 eV and dE/dP is −43.2 meV per GPa.", "The least direct gap changes by −18 meV when squeezed and by +17 meV when stretched, so its dE/d ln V is 1.72 eV and its dE/dP is −43.1 meV per GPa.", "The remaining notes are on the crystal's structure and ground state.", "In r²SCAN+rVV10, a gap as narrow as this crystal's is often half the real one, or less."]}, "run_times": {"this_property": ["r²SCAN+rVV10 relaxation in a fixed cell, 7 runs (18 atoms, 72 k-points): from 10 s (1 step) to 38 s (4 steps) on 16 vCPUs (AMD EPYC), summing to 3.1 min.", "r²SCAN+rVV10 single point with band energies, 3 runs (18 atoms, 40 k-points, bands at 117 k-points): 33 to 42 s each on 16 vCPUs (AMD EPYC), summing to 1.9 min.", "Together these used 80 vCPU-minutes."]}}